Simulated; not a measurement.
{"series": "Guests put into the same voids of amorphous Ru₈₀P₂₀, in which only the guest changes", "guest": "Ge", "host": "amorphous Ru₈₀P₂₀", "what": "One extra Ge atom, put in turn into each cell's roomiest void and the roomiest that lies 4.5 Å or more from that, and the lowest way that was found out of the place in which it comes to rest. That can be the site of a host atom, which it has pushed away. These are single hops, often uphill or with neighbours moving too, and not a path across the film.", "method": "Plane-wave PAW DFT in our DFT code, in neutral cells at the host's own lattice, with a Gaussian smearing of 0.1 eV and no vibrational terms. r²SCAN relaxed the atoms to about 0.025 eV/Å, and ran climbing-image elastic bands to 0.06, at the one k-point (¼, ¼, ¼) and without the program's default test that a top has only one unstable direction. Its energies are single points with a search for lower electronic states, on a shifted 2×2×2 mesh, with a smooth cutoff centred on 510 eV, and are extrapolated to no smearing. PBEsol and RPBE have the same structures, scaled to the host's volume in that functional, with no relaxation or search of their own, so a very low barrier can come out negative. They start from r²SCAN's state, or for a foreign guest from V to Ni afresh, with a moment on it.", "search": "The learned potential PET-MAD-S 1.6 let the guest fall, up to six times, to any lower state that it found within 2 Å or behind a barrier under 0.3 eV. It then pulled it in up to 16 directions until it rested in a well 2 Å or more away, and relaxed up to six of those paths. r²SCAN ran up to four of the lowest. From r²SCAN's start, another learned potential then made bands to up to 32 points around the guest, and r²SCAN ran up to three of the lowest. Where r²SCAN met a lower start, both searches proposed again from there, for up to six rounds in all. r²SCAN's lowest band from the last start that moves the guest 1.8 Å or more is given, with any that ends in a well preferred.", "definitions": "The solution energy is the cell's with the guest, less the host's and that of an atom of the guest's element. Where the host relaxed to a lower state once the guest was taken out, that state is the reference (host_settled_by_eV). The barrier is the path's top over its start, and the top over the element is the sum of those two. Any settling of the glass along the path counts in its top and end. An element's reference is its crystal, relaxed in each functional: diamond-type Ge. A rate is (kT/h) exp(−barrier/kT), with that prefactor assumed, for a guest that is already at the start. It ignores the hop back, and so is no rate of diffusion. Neighbours lie within 0.45 Å of the sum of the two covalent radii. Charges and volumes are Bader's, and are null where the program warned of unstable basins at or beside the guest, and for Be, whose charges proved erratic. Moments are Hirshfeld's, and in a host that is otherwise no magnet a small one on the cell alone may be an artefact. atoms_near lists those within 3.6 Å of the guest, by their x, y and z from it in Å. band is at the one k-point, and gives each image's distance of the guest from its start in Å, and its energy in eV. Of the other bands, an unfinished one was usually stopped as too high, so its top is no saddle, and one to no well ends under 0.05 eV below its top. band's_warnings are the program's own codes. estimated_change_at_a_relaxed_volume_eV comes from the pressures and the bulk modulus, and isn't included in any value.", "lab_check": "This missed its check. In 16 scored cases in Pd–Cu–Si and Fe–Ni–B glasses, the main method's mean barrier was on average 58% from the measured activation energy of diffusion (as tabulated by Faupel et al., Rev. Mod. Phys., 2003), and too low in all, where our mark was 25%. So these single hops' barriers and rates shouldn't be taken for those of long-range diffusion. Changes between guests in one glass were off by a mean of 0.84 eV, or 95% of their measured size, and 29 of the 45 over 0.3 eV had the right sign. No solution energy was checked.", "known_errors": "Sites differ, so in nitrides and carbides a case's mean solution energy has a standard error of about 0.24 eV (34% of its typical size), and its mean barrier one of 0.23 eV (18%). In other hosts those are 0.16 eV (26%) and 0.18 eV (16%). A missed path leaves a barrier too high, and a missed site leaves a solution energy too high and usually its barrier too low. A settling of the glass that no run exposed counts as binding, and leaves a solution energy too low. The later rounds of the search lowered the first round's top by over 0.1 eV in 161 of 791 voids. In 5% of hops the motion across the top is chiefly the host's, so the barrier of the guest's own step may differ. In 15 cases, a search twice as hard from another seed moved 90 solution energies by a mean of 0.24 eV (31% of their mean size): 22 down and 14 up by over 0.1 eV, and at worst by 2.0. It moved 88 barriers by a mean of 0.29 eV (22% of their mean size): 22 down and 24 up by over 0.1 eV, and at worst by 2.5. It moved those 15 cases' mean barriers by a mean of 0.16 eV (12% of their mean size). Going from the one k-point to the mesh moved 1309 barriers of voids and vacancies by a mean of 0.05 eV (5% of their mean size), and a 3×3×3 mesh then moved 16 voids' barriers by a mean of 0.02 eV (1% of their mean size). VASP's r²SCAN, on the same structures, differed from 23 barriers by a mean of 0.005 eV (0.5% of their mean size). The test of a top's order left 13 voids' barriers unchanged, 12 of them in metallic glasses. Three more, in trial cells of nitrides, gave no comparison, as the repeat found a lower start. No larger cell was tried.", "the_host": {"cells": "3 periodic cells with no surface, chosen from four or five for a low energy and no strong Bragg peak, though so small a cell can be partly ordered or demixed. Learned potentials quenched them from the melt (NEP89, under 1 GPa, at about 2 and 40 K/ps). The learned PET-MAD-S 1.6 annealed each briefly and kept whichever of 500 or more local disturbances, swaps of unlike atoms among them, lowered it, and r²SCAN relaxed it to about zero stress. Such a glass can still settle further, and a deposited film can be more porous, less pure or crystalline.", "atoms_in_a_cell": {"P": 20, "Ru": 80}, "in_r²SCAN_without_spin": {"density_g_cm3": 10.66, "one_cell's_rough_bulk_modulus_GPa": 290, "states_at_the_Fermi_level_per_eV_and_atom": 0.82, "mean_Bader_charges_e": {"P": -0.18, "Ru": 0.04}}}, "over_the_voids": {"solution_energy_eV": {"count": 6, "mean": {"r²SCAN": 0.25, "PBEsol": 0.03, "RPBE": 0.21}, "r²SCAN's_range": [-0.52, 1.09], "r²SCAN's_standard_error": 0.21, "methods'_agreement_beyond_0.05_eV": {"on_each_member's_sign": {"agree": 4, "disagree": 1, "too_close_to_tell": 1}, "on_each_pair's_order": {"agree": 11, "disagree": 1, "too_close_to_tell": 3}}}, "barrier_eV": {"count": 6, "mean": {"r²SCAN": 1.1, "PBEsol": 1.13, "RPBE": 1.02}, "r²SCAN's_range": [0.44], "r²SCAN's_standard_error": 0.32, "methods'_agreement_beyond_0.05_eV": {"on_each_member's_sign": {"agree": 6, "disagree": 0}, "on_each_pair's_order": {"agree": 14, "disagree": 1}}}, "top_over_the_element_eV": {"count": 6, "mean": {"r²SCAN": 1.36, "PBEsol": 1.16, "RPBE": 1.23}, "r²SCAN's_range": [0.22], "r²SCAN's_standard_error": 0.34, "methods'_agreement_beyond_0.05_eV": {"on_each_member's_sign": {"agree": 5, "disagree": 1}, "on_each_pair's_order": {"agree": 14, "disagree": 1}}}}, "voids": [{"cell": 1, "solution_energy_eV": {"r²SCAN": 0.2, "PBEsol": 0.01, "RPBE": 0.18}, "barrier_eV": {"r²SCAN": 1.4, "PBEsol": 1.62, "RPBE": 1.34}, "top_over_the_element_eV": {"r²SCAN": 1.59, "PBEsol": 1.63, "RPBE": 1.51}, "end_over_start_eV": {"r²SCAN": -0.17, "PBEsol": 0.0, "RPBE": -0.11}, "log10_of_the_hop's_rate_per_s": {"100 °C": {"r²SCAN": -6.0, "PBEsol": -8.9, "RPBE": -5.2, "spread": 3.7}, "400 °C": {"r²SCAN": 2.7, "PBEsol": 1.0, "RPBE": 3.1, "spread": 2.1}}, "in_r²SCAN": {"start's_distance_from_the_void_Å": 0.9, "at_the_start": {"neighbours": {"P": {"count": 1, "shortest_Å": 2.7, "mean_Å": 2.7}, "Ru": {"count": 8, "shortest_Å": 2.36, "mean_Å": 2.54}}, "charge_e": 0.37, "volume_Å³": 11.6, "moment_μB": 0.0, "atoms_near": "Ru -1.35 1.46 1.26; Ru -0.64 -1.72 -1.50; Ru -0.11 -1.08 2.16; Ru 0.90 2.26 -0.46; Ru 1.83 -1.76 0.19; Ru 1.59 -0.27 -1.98; P -0.06 1.31 -2.36; Ru -2.75 -0.36 -0.24; Ru 1.28 1.30 2.12; Ru 3.15 0.65 -0.01; P 0.22 -3.28 0.41; Ru -1.87 -2.63 0.82; P 2.70 -0.48 2.09; Ru -2.10 0.21 -2.76; P -0.83 0.69 3.41"}, "host_atoms_displaced_over_1_Å_at_the_start": {"P": 1}, "rise_in_the_cell's_pressure_on_insertion_GPa": 3.43, "estimated_change_at_a_relaxed_volume_eV": {"solution_energy": -0.18, "barrier": -0.14}, "at_the_top": {"neighbours": {"P": {"count": 1, "shortest_Å": 2.51, "mean_Å": 2.51}, "Ru": {"count": 7, "shortest_Å": 2.37, "mean_Å": 2.52}}, "charge_e": 0.38, "volume_Å³": 12.2, "moment_μB": 0.0}, "moving_most_across_the_top": "the guest", "at_the_end": {"neighbours": {"P": {"count": 1, "shortest_Å": 2.65, "mean_Å": 2.65}, "Ru": {"count": 7, "shortest_Å": 2.41, "mean_Å": 2.54}}, "charge_e": 0.33, "volume_Å³": 12.4, "moment_μB": 0.0}, "jump_Å": 5.05, "neighbours_left_behind": 9, "other_atoms_that_moved_over_1_Å": ["P 1.6", "Ru 1.3", "P 1.0"], "band": [[0.0, 0.0], [0.3, 0.03], [0.8, 0.25], [1.1, 0.76], [1.5, 1.35], [2.4], [3.2, 1.08], [3.8, 0.74], [4.0, 0.61], [4.6, 0.34], [5.0, 0.05]], "other_bands'_tops_eV": ["1.61", "1.71 (unfinished)", "1.82 (unfinished)", "2.12 (unfinished)", "2.55 (unfinished)"], "moved_with_spin": false, "rise_in_the_cell's_pressure_from_start_to_top_GPa": 1.16}}, {"cell": 1, "solution_energy_eV": {"r²SCAN": 0.46, "PBEsol": 0.21, "RPBE": 0.39}, "barrier_eV": {"r²SCAN": 0.44, "PBEsol": 0.46, "RPBE": 0.41}, "top_over_the_element_eV": {"r²SCAN": 0.9, "PBEsol": 0.67, "RPBE": 0.81}, "end_over_start_eV": {"r²SCAN": 0.29, "PBEsol": 0.51, "RPBE": 0.37}, "log10_of_the_hop's_rate_per_s": {"100 °C": {"r²SCAN": 6.9, "PBEsol": 6.6, "RPBE": 7.3, "spread": 0.7}, "400 °C": {"r²SCAN": 9.8, "PBEsol": 9.7, "RPBE": 10.1, "spread": 0.4}}, "in_r²SCAN": {"start's_distance_from_the_void_Å": 0.7, "at_the_start": {"neighbours": {"P": {"count": 2, "shortest_Å": 2.55, "mean_Å": 2.59}, "Ru": {"count": 9, "shortest_Å": 2.39, "mean_Å": 2.62}}, "charge_e": 0.36, "volume_Å³": 11.6, "moment_μB": 0.0, "atoms_near": "Ru -0.43 2.11 -1.03; Ru 1.67 -1.26 -1.25; Ru -0.73 -1.28 2.03; P 0.20 -2.52 0.29; Ru -1.17 1.60 1.61; Ru -0.61 -0.19 -2.48; Ru -1.83 -1.72 -0.53; P 1.27 1.86 1.35; Ru 2.26 1.45 -0.71; Ru 2.00 -1.18 1.59; Ru -2.76 0.68 -0.95; P -3.04 -0.38 1.16"}, "host_atoms_displaced_over_1_Å_at_the_start": {"Ru": 1}, "rise_in_the_cell's_pressure_on_insertion_GPa": 3.06, "estimated_change_at_a_relaxed_volume_eV": {"solution_energy": -0.14, "barrier": -0.03}, "at_the_top": {"neighbours": {"P": {"count": 1, "shortest_Å": 2.5, "mean_Å": 2.5}, "Ru": {"count": 8, "shortest_Å": 2.33, "mean_Å": 2.55}}, "charge_e": 0.36, "volume_Å³": 11.4, "moment_μB": 0.0, "atoms_near": "Ru 0.68 2.02 -0.94; Ru -1.54 -1.75 -0.59; Ru 1.95 -0.91 -1.14; Ru -0.32 -1.31 2.03; Ru -0.67 1.59 1.73; P 0.63 -2.41 0.20; Ru -0.29 -0.02 -2.60; Ru -2.37 0.68 -0.91; P 1.83 1.97 1.09; P -2.81 -0.37 1.12; Ru 2.38 -1.12 1.60"}, "moving_most_across_the_top": "Ru, 2.3 Å from the guest", "at_the_end": {"neighbours": {"P": {"count": 1, "shortest_Å": 2.65, "mean_Å": 2.65}, "Ru": {"count": 8, "shortest_Å": 2.33, "mean_Å": 2.5}}, "charge_e": 0.3, "volume_Å³": 11.5, "moment_μB": 0.0}, "jump_Å": 2.59, "neighbours_left_behind": 7, "other_atoms_that_moved_over_1_Å": ["Ru 1.0", "P 1.0"], "band": [[0.0, 0.0], [0.1, 0.28], [0.4], [0.7, 0.5], [1.1, 0.54], [1.6, 0.45], [1.9, 0.44], [2.0, 0.28], [2.2, 0.49], [2.4, 0.53], [2.6, 0.44]], "band's_warnings": ["neb_end_point"], "other_bands'_tops_eV": ["1.25", "0.82 (unfinished)", "0.92 (unfinished)", "1.14 (unfinished)"], "proposed_paths_that_gave_no_band": 1, "moved_with_spin": false, "rise_in_the_cell's_pressure_from_start_to_top_GPa": 0.31}}, {"cell": 2, "solution_energy_eV": {"r²SCAN": 1.09, "PBEsol": 0.73, "RPBE": 0.94}, "barrier_eV": {"r²SCAN": 0.59, "PBEsol": 0.81, "RPBE": 0.57}, "top_over_the_element_eV": {"r²SCAN": 1.68, "PBEsol": 1.53, "RPBE": 1.51}, "end_over_start_eV": {"r²SCAN": -0.13, "PBEsol": 0.04, "RPBE": -0.09}, "log10_of_the_hop's_rate_per_s": {"100 °C": {"r²SCAN": 5.0, "PBEsol": 2.0, "RPBE": 5.2, "spread": 3.2}, "400 °C": {"r²SCAN": 8.8, "PBEsol": 7.1, "RPBE": 8.9, "spread": 1.8}}, "in_r²SCAN": {"start's_distance_from_the_void_Å": 0.7, "at_the_start": {"neighbours": {"P": {"count": 1, "shortest_Å": 2.51, "mean_Å": 2.51}, "Ru": {"count": 8, "shortest_Å": 2.33, "mean_Å": 2.57}}, "charge_e": 0.47, "volume_Å³": 11.0, "moment_μB": 0.0, "atoms_near": "Ru 1.85 -1.36 -0.39; Ru -1.77 0.49 -1.53; Ru -1.82 -0.37 1.52; Ru 1.07 -0.19 2.23; P 0.68 1.13 -2.14; Ru 2.12 1.49 -0.12; Ru -0.14 -2.34 1.12; P 0.89 2.07 1.71; P -2.28 1.67 0.49; Ru 0.21 -1.11 -2.65; Ru -0.41 2.86 -0.18; P -0.15 -2.84 -1.22; Ru -2.39 -2.10 -0.45; P 3.13 -0.25 1.27"}, "host_atoms_displaced_over_1_Å_at_the_start": {}, "rise_in_the_cell's_pressure_on_insertion_GPa": 2.5, "estimated_change_at_a_relaxed_volume_eV": {"solution_energy": -0.09, "barrier": -0.13}, "at_the_top": {"neighbours": {"Ru": {"count": 6, "shortest_Å": 2.28, "mean_Å": 2.57}}, "charge_e": 0.37, "volume_Å³": 13.8, "moment_μB": 0.0, "atoms_near": "Ru -0.14 -2.02 -1.04; Ru -1.29 1.26 1.46; Ru 1.60 1.12 1.34; Ru 2.13 -0.27 -1.23; Ru -2.17 -0.87 -1.62; Ru -1.46 1.61 -2.22; Ru 0.87 -2.75 1.22; Ru -1.01 -1.23 2.83; Ru 0.30 -0.24 -3.25; Ru -1.90 -2.62 0.91; P -1.90 2.79 -0.37; P 0.85 2.03 -2.61; P 1.12 3.24 0.73; Ru 1.53 -0.90 3.05; Ru 3.11 -1.55 0.82"}, "moving_most_across_the_top": "the guest", "at_the_end": {"neighbours": {"Ru": {"count": 8, "shortest_Å": 2.32, "mean_Å": 2.47}}, "charge_e": 0.27, "volume_Å³": 11.7, "moment_μB": 0.0}, "jump_Å": 2.49, "neighbours_left_behind": 5, "other_atoms_that_moved_over_1_Å": ["Ru 1.3", "P 1.3"], "band": [[0.0, 0.0], [0.2, 0.15], [0.2, 0.04], [0.6, 0.4], [1.5, 0.49], [2.4, 0.08], [2.5, -0.12]], "other_bands'_tops_eV": ["0.49", "0.53", "1.38 (unfinished)"], "moved_with_spin": false, "rise_in_the_cell's_pressure_from_start_to_top_GPa": 1.39}}, {"cell": 2, "took_the_site_of_a_host_atom": "P", "solution_energy_eV": {"r²SCAN": 0.12, "PBEsol": 0.16, "RPBE": 0.13}, "end_over_start_eV": {"PBEsol": 1.28, "RPBE": 1.22}, "log10_of_the_hop's_rate_per_s": {"100 °C": {"r²SCAN": -21.8, "PBEsol": -18.8, "RPBE": -18.5, "spread": 3.3}, "400 °C": {"r²SCAN": -6.1, "PBEsol": -4.4, "RPBE": -4.3, "spread": 1.8}}, "in_r²SCAN": {"start's_distance_from_the_void_Å": 1.9, "at_the_start": {"neighbours": {"Ru": {"count": 10, "shortest_Å": 2.43, "mean_Å": 2.67}}, "charge_e": 0.28, "volume_Å³": 12.5, "moment_μB": 0.0, "atoms_near": "Ru -1.43 0.63 -1.86; Ru 2.05 1.16 0.77; Ru -2.16 -1.15 0.51; Ru 2.21 -1.01 -0.62; Ru -0.28 -1.94 -1.70; Ru -0.17 2.63 -0.32; Ru -1.10 0.50 2.41; Ru 1.38 -1.34 2.20; P 0.35 2.18 1.93; Ru 1.69 1.32 -2.01; Ru -2.55 1.47 0.32; P -0.96 -1.82 2.43; Ru 1.12 -3.12 0.32"}, "host_atoms_displaced_over_1_Å_at_the_start": {"P": 1, "Ru": 1}, "rise_in_the_cell's_pressure_on_insertion_GPa": 4.04, "estimated_change_at_a_relaxed_volume_eV": {"solution_energy": -0.23, "barrier": -0.03}, "at_the_top": {"neighbours": {"P": {"count": 1, "shortest_Å": 2.69, "mean_Å": 2.69}, "Ru": {"count": 6, "shortest_Å": 2.27, "mean_Å": 2.45}}, "charge_e": 0.41, "volume_Å³": 11.8, "moment_μB": 0.0, "atoms_near": "Ru 0.96 0.73 -1.93; Ru 0.01 0.28 2.29; Ru -1.83 -1.36 -0.52; Ru 2.24 -0.94 0.63; Ru 0.37 2.52 0.32; Ru -1.68 1.67 -1.26; P 0.66 -2.61 0.06; P -2.24 -0.52 1.81; P -0.56 -0.70 -2.80; P 1.92 1.43 2.13; Ru 1.80 -1.84 -2.10; Ru 2.96 1.69 0.18; Ru -2.29 1.78 1.97"}, "moving_most_across_the_top": "the guest", "at_the_end": {"neighbours": {"P": {"count": 1, "shortest_Å": 2.43, "mean_Å": 2.43}, "Ru": {"count": 8, "shortest_Å": 2.35, "mean_Å": 2.61}}, "charge_e": 0.39, "volume_Å³": 11.9, "moment_μB": 0.0}, "jump_Å": 3.95, "neighbours_left_behind": 8, "other_atoms_that_moved_over_1_Å": ["P 1.9", "Ru 1.8", "Ru 1.6", "Ru 1.2"], "band": [[0.0, 0.0], [0.3, 0.56], [0.2, 0.77], [0.4, 0.98], [1.0, 2.2], [2.0, 2.66], [2.5, 2.29], [2.4, 1.7], [3.0, 2.01], [3.8, 1.41], [4.0, 1.35]], "other_bands'_tops_eV": ["3.17", "3.23", "2.55 (to no well)", "3.17 (unfinished)", "3.56 (unfinished)"], "moved_with_spin": false, "rise_in_the_cell's_pressure_from_start_to_top_GPa": 0.21}}, {"cell": 3, "solution_energy_eV": {"r²SCAN": 0.16, "PBEsol": -0.13, "RPBE": 0.11}, "barrier_eV": {"r²SCAN": 0.89, "PBEsol": 0.86, "RPBE": 0.81}, "top_over_the_element_eV": {"r²SCAN": 1.05, "PBEsol": 0.73, "RPBE": 0.92}, "end_over_start_eV": {"r²SCAN": 0.26, "PBEsol": 0.3, "RPBE": 0.24}, "log10_of_the_hop's_rate_per_s": {"100 °C": {"r²SCAN": 0.9, "PBEsol": 1.2, "RPBE": 1.9, "spread": 1.0}, "400 °C": {"r²SCAN": 6.5, "PBEsol": 6.7, "RPBE": 7.1, "spread": 0.6}}, "in_r²SCAN": {"start's_distance_from_the_void_Å": 0.7, "at_the_start": {"neighbours": {"Ru": {"count": 8, "shortest_Å": 2.41, "mean_Å": 2.57}}, "charge_e": 0.28, "volume_Å³": 12.8, "moment_μB": 0.0}, "host_atoms_displaced_over_1_Å_at_the_start": {"P": 2, "Ru": 1}, "rise_in_the_cell's_pressure_on_insertion_GPa": 2.54, "estimated_change_at_a_relaxed_volume_eV": {"solution_energy": -0.09, "barrier": -0.01}, "at_the_top": {"neighbours": {"Ru": {"count": 8, "shortest_Å": 2.45, "mean_Å": 2.62}}, "charge_e": 0.24, "volume_Å³": 13.5, "moment_μB": 0.0, "atoms_near": "Ru -1.54 -1.19 1.50; Ru -1.11 1.59 1.53; Ru 2.07 1.26 -0.55; Ru 0.00 0.41 -2.47; Ru 1.66 -1.48 1.30; Ru -2.59 0.45 -0.33; Ru -1.41 -1.89 -1.32; P 0.37 2.45 -1.58; Ru 1.21 -2.67 -1.00; P -0.45 -3.05 0.47; P 3.22 0.29 1.15; Ru 0.13 -0.58 3.43; Ru 3.24 -1.13 -0.80; Ru -1.58 3.10 -0.60"}, "moving_most_across_the_top": "Ru, 2.5 Å from the guest", "at_the_end": {"neighbours": {"Ru": {"count": 9, "shortest_Å": 2.47, "mean_Å": 2.68}}, "charge_e": 0.29, "volume_Å³": 13.7, "moment_μB": 0.0}, "jump_Å": 2.36, "neighbours_left_behind": 4, "other_atoms_that_moved_over_1_Å": ["Ru 2.4", "Ru 1.2"], "band": [[0.0, 0.0], [0.1, 0.27], [0.1, 0.26], [0.2, 0.31], [0.1, 0.52], [0.3, 0.8], [0.6, 0.38], [0.9, 0.17], [1.6, 0.34], [2.3, 0.11], [2.4, 0.29]], "band's_warnings": ["neb_end_point"], "other_bands'_tops_eV": ["1.17 (unfinished)", "1.31 (unfinished)", "1.33 (unfinished)", "1.44 (unfinished)"], "moved_with_spin": false, "rise_in_the_cell's_pressure_from_start_to_top_GPa": 0.17}}, {"cell": 3, "doubts": ["Some of these results are doubtful; see the notes after them."], "solution_energy_eV": {"r²SCAN": -0.52, "PBEsol": -0.76, "RPBE": -0.51}, "barrier_eV": {"r²SCAN": 0.74, "PBEsol": 0.67, "RPBE": 0.65}, "top_over_the_element_eV": {"r²SCAN": 0.22, "PBEsol": -0.1, "RPBE": 0.14}, "end_over_start_eV": {"r²SCAN": 0.08, "PBEsol": 0.08, "RPBE": 0.09}, "log10_of_the_hop's_rate_per_s": {"100 °C": {"r²SCAN": 2.9, "PBEsol": 3.9, "RPBE": 4.1, "spread": 1.2}, "400 °C": {"r²SCAN": 7.6, "PBEsol": 8.2, "RPBE": 8.3, "spread": 0.7}}, "in_r²SCAN": {"start's_distance_from_the_void_Å": 1.2, "at_the_start": {"neighbours": {"Ru": {"count": 8, "shortest_Å": 2.38, "mean_Å": 2.59}}, "charge_e": 0.29, "volume_Å³": 12.7, "moment_μB": 0.0}, "host_atoms_displaced_over_1_Å_at_the_start": {"Ru": 1}, "rise_in_the_cell's_pressure_on_insertion_GPa": 2.82, "estimated_change_at_a_relaxed_volume_eV": {"solution_energy": -0.12, "barrier": 0.01}, "at_the_top": {"neighbours": {"Ru": {"count": 9, "shortest_Å": 2.34, "mean_Å": 2.64}}, "charge_e": 0.31, "volume_Å³": 12.3, "moment_μB": 0.0, "atoms_near": "Ru 0.54 1.09 2.00; Ru -0.70 0.51 -2.28; Ru -1.90 -1.54 -0.37; Ru 2.34 -0.66 0.82; Ru 1.39 -1.63 -1.43; Ru -1.22 -1.08 2.08; P 2.39 0.81 -1.00; Ru -0.20 2.78 0.18; P -2.76 0.48 -0.88; Ru 0.49 -2.82 0.70; Ru -2.28 1.61 1.14; P -0.62 -2.76 -1.67"}, "moving_most_across_the_top": "P, 5.3 Å from the guest", "at_the_end": {"neighbours": {"P": {"count": 1, "shortest_Å": 2.63, "mean_Å": 2.63}, "Ru": {"count": 8, "shortest_Å": 2.4, "mean_Å": 2.53}}, "charge_e": 0.32, "volume_Å³": 12.0, "moment_μB": 0.0}, "jump_Å": 1.96, "neighbours_left_behind": 2, "other_atoms_that_moved_over_1_Å": ["Ru 1.6", "P 1.4", "Ru 1.2"], "band": [[0.0, 0.0], [0.1, 0.23], [0.3, 0.51], [0.3, 0.73], [0.4, 0.58], [0.5, 0.31], [0.5, 0.18], [0.4, 0.67], [0.8, 0.72], [1.7, 0.17], [2.0, 0.01]], "other_bands'_tops_eV": ["1.30", "1.77 (unfinished)", "1.97 (unfinished)", "2.68 (unfinished)"], "moved_with_spin": false, "rise_in_the_cell's_pressure_from_start_to_top_GPa": -0.15}, "notes_on_the_results": {"doubts": ["The motion across the top is chiefly that of other atoms, so the barrier of the hopping atom's own step may differ."]}}], "run_times": ["a search for paths on the learned potential PET-MAD-S 1.6 (101 atoms): 3,910 s on 16 vCPUs (Intel Xeon).", "r²SCAN relaxations and elastic bands in our DFT code, for a guest in a void, 14 runs (101 atoms): 20 to 114 s each on one H100.", "searches for saddles and their ends with a learned potential, and not DFT, 6 runs (101 atoms): 117 to 241 s each on one shared H100.", "searches for lower electronic states, and single points in r²SCAN, PBEsol and RPBE, in our DFT code, 7 runs (100 to 101 atoms): 36 to 92 s each on one H100.", "a search for paths on the learned potential PET-MAD-S 1.6, 2 runs (101 atoms): 1,797 to 2,487 s each on 4 vCPUs (AMD EPYC, Intel Xeon).", "r²SCAN relaxation of an element's crystal in our DFT code (2 atoms): 7 s on 8 vCPUs (AMD EPYC).", "PBEsol relaxation of an element's crystal in our DFT code (2 atoms): 6 s on 8 vCPUs (AMD EPYC).", "RPBE relaxation of an element's crystal in our DFT code (2 atoms): 7 s on 8 vCPUs (AMD EPYC).", "searches for lower electronic states, and single points in r²SCAN, PBEsol and RPBE, in our DFT code, 2 runs (100 atoms): 35 to 36 s each on one H200."]}